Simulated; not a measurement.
{"formula": "HfNbRu2", "space_group": "P4/mmm", "property": "relaxed structure and formation energy", "method": {"name": "r²SCAN", "program": "dft", "known_error": "On alloys and other crystals with few anions or none in our tests, it missed measured formation enthalpies by 0.05 eV per atom and volumes by 1.5% on average. Its competing phases and elements may have used any of our builds. Put on one zero, their energies agreed within 0.13 meV per atom in nine of ten, but about one magnetic run in fifty ended in another state."}, "notes": ["A learned potential took the relaxation's first steps, and DFT finished it. No distortion of lower symmetry was looked for, except any that an order of spins or orbitals brings, so the crystal may be unstable against one.", "The values with spin–orbit coupling rest on a further run, with no atom moved and the spins started along c. All the others leave it out.", "The hull is built from a list of measured and predicted phases of these elements, in the same method. Most of those were relaxed by a learned potential and then loosely by DFT, which in a few left the potential's cell as it was.", "In our tests the cohesive energies of 22 transition metals missed by 0.4 eV per atom on average, and a compound carries its elements' errors in proportion.", "The states at the Fermi level are averaged over about 0.1 eV.", "The formation energy is relative to hcp Hf, bcc Nb and hcp Ru."], "caution": "Some of these results are doubtful; see the notes after them.", "structure": {"cell": {"a": 3.177, "c": 6.448}, "sites": [["Hf", "1a", 0, 0, 0], ["Nb", "1b", 0, 0, 0.5], ["Ru", "2h", 0.5, 0.5, 0.2525]], "relaxed_in": "r²SCAN", "before_relaxation": {"source": "a calculated one from the Alexandria database", "space_group": "P4/mmm", "cell": {"a": 3.166, "c": 6.594}, "sites": [["Hf", "1a", 0, 0, 0], ["Nb", "1b", 0, 0, 0.5], ["Ru", "2h", 0.5, 0.5, 0.2503]]}}, "values": {"formation_energy_eV_per_atom": -0.532, "energy_above_hull_meV_per_atom": 54, "cohesive_energy_eV_per_atom": 6.88, "band_gap_eV": 0.0, "states_at_fermi_level_per_eV_per_atom": 0.78, "unenhanced_sommerfeld_coefficient_mJ_per_K2_per_mol_of_atoms": 1.84, "density_g_per_cm3": 12.08, "volume_Å3_per_atom": 16.27, "magnetic_order": "ferromagnetic", "kind_of_order_is_decided_in_this_method": false, "net_moment_μB_per_formula_unit": 0.23, "formation_energy_with_spin_orbit_eV_per_atom": -0.538, "band_gap_with_spin_orbit_eV": 0.0, "states_at_fermi_level_with_spin_orbit_per_eV_per_atom": 0.79, "dimensions_of_bonding": 3, "is_polar": false, "nearest_neighbours_Å": {"Nb–Ru": 2.76, "Hf–Ru": 2.77}, "neighbours": {"Hf": "8 Ru at 2.77 Å, 4 Hf at 3.18 Å and 2 Nb at 3.22 Å", "Nb": "8 Ru at 2.76 Å, 4 Nb at 3.18 Å and 2 Hf at 3.22 Å", "Ru": "4 Nb at 2.76 Å, 4 Hf at 2.77 Å and 6 Ru (4 at 3.18, 1 at 3.19 and 1 at 3.26 Å)"}, "lowest_mixture_of_other_formulas": [{"formula": "NbRu", "space_group": "Immm", "share_of_atoms": 0.5, "formation_energy_eV_per_atom": -0.309, "structure_is_by_analogy": true}, {"formula": "HfRu", "space_group": "Pm-3m", "share_of_atoms": 0.5, "formation_energy_eV_per_atom": -0.864, "structure_is_from": "the Materials Project"}], "energy_above_that_mixture_meV_per_atom": 54}, "notes_on_the_results": {"notes": ["Another structure of this formula, one from the Materials Project in space group Fm-3m, lies 7 meV per atom above the crystal.", "The magnetic order is undecided, since the lowest states are too close to rank with confidence. DFT often gives a metal weak moments that the real one lacks, so this one's may not be real."]}, "run_times": {"relaxation_and_ground_state": ["The learned potential PET-MAD, first guess at the structure, which DFT may not use (4 atoms): 12 s on 4 vCPUs (Intel Xeon).", "r²SCAN single point, 10 runs: from 9 s (4 atoms, 486 k-points, spin-polarised, light settings) to 87 s (8 atoms, 256 k-points, spin-polarised, light settings) on 4 vCPUs (Intel Xeon), summing to 5.3 min.", "r²SCAN relaxation, 2 runs (4 atoms, 512 k-points, spin-polarised, 5 steps): 22 to 29 s each on 4 vCPUs (Intel Xeon).", "r²SCAN relaxation, 2 runs (4 atoms, 3,150 k-points, 5 steps): 11 s and 26 s (spin-polarised) on 16 vCPUs (AMD EPYC).", "r²SCAN single point with band energies (4 atoms, 3,150 k-points, bands at 306 k-points, spin-polarised): 19 s on 16 vCPUs (AMD EPYC).", "r²SCAN single point with density of states (4 atoms, 2,250 k-points, spin-polarised): 44 s on 4 vCPUs (AMD EPYC).", "r²SCAN+SOC single point with density of states (4 atoms, 2,250 k-points): 37 s on 16 vCPUs (Intel Xeon).", "Together these used 53 vCPU-minutes."]}}